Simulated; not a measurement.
{"formula": "Sr3Ca5Te8", "space_group": "R-3m", "property": "Bader charges", "method": {"name": "r²SCAN+rVV10, with Bader's analysis of the density", "program": "our DFT code", "known_error": "In our tests on over 100 crystals, our DFT code's and VASP's mean charges of an element differed by 0.01 e in the median, and by about 0.3 e at most, in perchlorates, where our DFT code's match a calculation with all the electrons."}, "notes": ["A Bader charge is not an oxidation state: in a salt it's usually smaller, and in an alloy it also counts how the atoms share the space.", "Our own script averages the atoms' charges, and gives any maximum of the density on a bond between two like atoms of a non-metal or metalloid to those atoms.", "The values leave out spin–orbit coupling.", "The remaining notes are on the crystal's structure and ground state.", "The gap in r²SCAN+rVV10 is typically 20 to 30% too narrow, by our tests.", "With spin–orbit coupling a gap in r²SCAN+rVV10 is usually too narrow, so it needn't be nearer the real one than the gap without."], "values": {"mean_charges_e": {"Sr": 1.47, "Ca": 1.49, "Te": -1.48}, "mean_basin_volumes_Å3": {"Sr": 20.1, "Ca": 15.0, "Te": 50.7}}, "structure": {"cell": {"a": 9.147, "c": 22.417}, "sites": [["Sr", "9d", 0.5, 0, 0.5], ["Ca", "3a", 0, 0, 0], ["Ca", "3b", 0, 0, 0.5], ["Ca", "9e", 0.5, 0, 0], ["Te", "6c", 0, 0, 0.2543], ["Te", "18h", 0.1638, 0.8362, 0.5862]], "relaxed_in": "r²SCAN+rVV10", "starting_structure": "a calculated one from the Alexandria database"}, "ground_state": {"method": "r²SCAN+rVV10", "program": "our DFT code", "energy_above_hull_meV_per_atom": 9, "magnetic_order": "none"}, "run_times": {"this_property": ["Our DFT code, r²SCAN+rVV10 single point with Bader charges (16 atoms, 4×4×4 k-mesh): 57 s on 4 vCPUs (AMD EPYC)."]}}